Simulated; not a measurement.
{"formula": "Ba8Ag3Au2", "space_group": "Cmmm", "property": "plasma frequency and Fermi velocity", "method": {"name": "r²SCAN", "program": "The DFT code and BoltzTraP2 26.3.1", "known_error": "In our tests on 28 metals, its plasma frequencies missed the measured ones by 13% in the median and were mostly too high, most of all in the magnets Fe and FeSn, at 1.7 and 2.6 times the measured."}, "notes": ["BoltzTraP2 interpolated the bands from 1233 irreducible k-points. The sums over the Fermi surface are at 300 K, without spin–orbit coupling. The plasma frequency is Drude's, unscreened. All electrons are taken to have one mean free path λ, which isn't calculated. Correlations that make electrons heavier are left out.", "These are the figures of the magnetic order that is given, and can change much with that order."], "caution": "The crystal's structure or ground state is in some doubt; see the notes after the results.", "values": {"plasma_frequency_eV": 2.27, "rms_fermi_velocity_1e5_m_per_s": 2.9, "resistivity_times_mean_free_path_1e-16_ohm_m2": 30.1, "lowest_plasma_frequency_eV": 2.21, "highest_plasma_frequency_eV": 2.36, "resistivity_times_mean_free_path_along_best_axis_1e-16_ohm_m2": 28.4, "resistivity_times_mean_free_path_along_worst_axis_1e-16_ohm_m2": 31.1, "spin_polarisation_of_current_percent": 7}, "structure": {"cell": {"a": 11.433, "b": 16.049, "c": 5.685}, "sites": [["Ba", "4i", 0, 0.1287, 0], ["Ba", "4i", 0, 0.3739, 0], ["Ba", "8q", 0.2464, 0.3723, 0.5], ["Ag", "2c", 0.5, 0, 0.5], ["Ag", "4g", 0.2496, 0, 0], ["Au", "4j", 0, 0.2471, 0.5]], "relaxed_in": "r²SCAN", "starting_structure": "a calculated one from the Alexandria database"}, "ground_state": {"method": "r²SCAN", "program": "dft", "energy_above_hull_meV_per_atom": 48, "magnetic_order": "ferromagnetic", "kind_of_order_is_decided_in_this_method": false}, "notes_on_the_results": {"notes": ["The plasma frequency is 2.36 eV along c, 2.22 along b and 2.21 along a, with a root mean square of 2.27.", "The resistivity times λ is 28.4 × 10⁻¹⁶ Ω m² along c, 31.1 along a and 31.1 along b, with a harmonic mean of 30.1.", "The mean plasma frequency is 1.66 eV for the majority spin and 1.54 eV for the minority spin, which add in squares. In these sums the two spins have 0.56 and 0.38 states per eV and atom, with root-mean-square velocities of 2.74 and 3.11 × 10⁵ m/s. With one relaxation time, the current's spin polarisation is 7%, in favour of the majority spin.", "The remaining notes are on the crystal's structure and ground state.", "The magnetic order is undecided, since no order with opposed spins was tried. DFT often gives a metal weak moments that the real one lacks, so this one's may not be real."]}, "run_times": {"this_property": ["r²SCAN single point with band energies, 11 runs (13 atoms, 180 k-points, spin-polarised): from 39 s (bands at 33 k-points) to 4.2 min (bands at 480 k-points) on 16 vCPUs, summing to 25 min.", "BoltzTraP2, band interpolation and Boltzmann transport, 5 runs (13 atoms): from 6 s (19 bands, 33 irreducible k-points) to 24 s (20 bands, 1,233 irreducible k-points) on 4 vCPUs (AMD EPYC), summing to 50 s.", "Together these used 6.8 vCPU-hours."]}}